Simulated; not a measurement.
{"formula": "Ac2Ir5B4", "space_group": "Fmmm", "property": "plasma frequency and Fermi velocity", "method": {"name": "r²SCAN", "program": "The DFT code and BoltzTraP2 26.3.1", "known_error": "In our tests on 28 metals, its plasma frequencies missed the measured ones by 13% in the median and were mostly too high, most of all in the magnets Fe and FeSn, at 1.7 and 2.6 times the measured."}, "notes": ["BoltzTraP2 interpolated the bands from 636 irreducible k-points. The sums over the Fermi surface are at 300 K, without spin–orbit coupling. The plasma frequency is Drude's, unscreened. All electrons are taken to have one mean free path λ, which isn't calculated. Correlations that make electrons heavier are left out."], "structure": {"cell": {"a": 5.606, "b": 10.321, "c": 11.433}, "sites": [["Ac", "8i", 0, 0, 0.3555], ["Ir", "4a", 0, 0, 0], ["Ir", "8e", 0.25, 0.25, 0], ["Ir", "8f", 0.25, 0.25, 0.25], ["B", "16m", 0, 0.1641, 0.1279]], "relaxed_in": "r²SCAN", "starting_structure": "a calculated one, made by putting other elements into a structure from the Materials Project or the Crystallography Open Database and relaxing it with the learned potential PET-OMat"}, "values": {"plasma_frequency_eV": 2.79, "rms_fermi_velocity_1e5_m_per_s": 4.49, "resistivity_times_mean_free_path_1e-16_ohm_m2": 30.4, "lowest_plasma_frequency_eV": 1.62, "highest_plasma_frequency_eV": 4.07, "resistivity_times_mean_free_path_along_best_axis_1e-16_ohm_m2": 15.4, "resistivity_times_mean_free_path_along_worst_axis_1e-16_ohm_m2": 66.3}, "ground_state": {"method": "r²SCAN", "program": "dft", "energy_above_hull_meV_per_atom": 2, "magnetic_order": "none"}, "notes_on_the_results": {"notes": ["The plasma frequency is 4.07 eV along b, 2.02 along a and 1.62 along c, with a root mean square of 2.79. On their own k-mesh, these sums have 0.22 states per eV and atom at the Fermi level.", "The resistivity times λ is 15.4 × 10⁻¹⁶ Ω m² along b, 53.7 along a and 66.3 along c, with a harmonic mean of 30.4."]}, "run_times": {"this_property": ["r²SCAN single point with band energies, 5 runs (11 atoms, 256 k-points): from 14 s (bands at 99 k-points) to 44 s (bands at 320 k-points) on 16 vCPUs (Intel Xeon), summing to 2.5 min.", "BoltzTraP2, band interpolation and Boltzmann transport, 3 runs (11 atoms, 5 bands): from 2 s (99 irreducible k-points) to 3 s (636 irreducible k-points) on 4 vCPUs (AMD EPYC), summing to 7 s.", "Together these used 41 vCPU-minutes."]}}